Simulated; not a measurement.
{"series": "A molecule breaks one of a surface atom's bonds (the etchant: HF; the surface: Si(111), with one H on each top Si atom; the site: 1; the bond: to *Si (a back bond); the atom's end groups: (OH)₃; the atom's bonds to the solid: 1; the added atom: Si)", "what_changes": "the proton's relay", "about": "These values are gathered from the members' own records, and the series may have further members that aren't given here. A pair of members is compared in the methods that have both. The methods disagree on it if two put it in opposite orders, each by more than any stated margin, and it's otherwise too close to tell if one is within that margin. Signs are counted likewise. A percentage is null where the mean size is within the margin. Agreement between methods doesn't show that they're right.", "quantities": [{"quantity": "the barrier from the lowest earlier minimum on the surface to the saddle, in eV"}, {"quantity": "the largest rise on the whole way from the reactants to the products, any desorption included, in eV"}, {"quantity": "the saddle's energy from the gas, in eV"}, {"quantity": "the adsorption energy, in eV", "methods_and_checks": ["Plane-wave PAW DFT on slabs in VASP 6.6.1, with no zero-point terms. A learned potential proposed the structures, r²SCAN+rVV10 converged them, and any other method is a single point on those. Where 17 saddles from the same search were set against experiments, mostly for small molecules on silicon and metals, r²SCAN+rVV10's energy from the gas was off by 0.38 eV on average (70% of their mean size), and too low in 16. Against seven measured activation energies of eliminations from silanes, halodisilanes and germanes in the gas, r²SCAN+rVV10 with zero-point terms was off by 0.18 eV on average (8%), and missed our mark on the changes between like reactions (0.28 eV off, or about 100% of their mean size). On those molecules ωB97M-V (7%) and CCSD(T) (5%) met our marks. The highest step of one atom's removal didn't predict the measured activation energies of eight whole etches of Si and SiO₂, and missed our mark. Three of those, all by halogens or their atoms, had a stage for which no path to a stable product was found, and the other five were off by 0.8 eV on average (about 80%). These checks, and any counts of repeated searches, are from calculations in our DFT code, another code. The quickest 26 of 28 steps that were searched afresh in both codes had the same sort of outcome, though in one a search found only a part of the path. Their r²SCAN+rVV10 barriers and other energies differed by a mean 0.018 eV (under 2%), and by at most 0.05 eV but for two reaction energies (0.13 and 0.28 eV), whose searches probably found different products. The other 2 weren't compared. RPBE has no dispersion term, so can put a state that dispersion binds, as it does a large adsorbed molecule, far too high. The methods' agreement is therefore also counted without it. A value “on a cluster” is a hybrid's on the slab, corrected to the named method on a cluster that is cut from it, and so isn't independent of that hybrid's."], "members": [{"member": "H₂O", "note": "Its own record lists a doubt.", "r²SCAN+rVV10": -1.18, "CCSD(T) on a cluster": -0.97, "HSE06-D3(BJ)": -1.09, "rev-vdW-DF2": -1.11, "RPBE": -0.62, "ωB97M-V on a cluster": -1.03}, {"member": "none", "r²SCAN+rVV10": -0.58, "CCSD(T) on a cluster": -0.48, "HSE06-D3(BJ)": -0.52, "rev-vdW-DF2": -0.53, "RPBE": -0.28, "ωB97M-V on a cluster": -0.51}], "agreement": {"margin": 0.03, "all methods but CCSD(T) on a cluster and RPBE and ωB97M-V on a cluster": {"on_each_member's_sign": {"agree": 2, "disagree": 0}, "on_each_pair's_order": {"agree": 1, "disagree": 0}}, "all methods": {"on_each_member's_sign": {"agree": 2, "disagree": 0}, "on_each_pair's_order": {"agree": 1, "disagree": 0}}, "HSE06-D3(BJ) against r²SCAN+rVV10": {"on_each_member's_sign": {"agree": 2, "disagree": 0}, "on_each_pair's_order": {"agree": 1, "disagree": 0}, "mean_difference": 0.075, "mean_absolute_difference_as_percent_of_the_mean_size": 8.5, "mean_absolute_difference_in_changes_between_members_as_percent_of_their_mean_size": 5.0}, "rev-vdW-DF2 against r²SCAN+rVV10": {"on_each_member's_sign": {"agree": 2, "disagree": 0}, "on_each_pair's_order": {"agree": 1, "disagree": 0}, "mean_difference": 0.06, "mean_absolute_difference_as_percent_of_the_mean_size": 6.8, "mean_absolute_difference_in_changes_between_members_as_percent_of_their_mean_size": 3.3}, "CCSD(T) on a cluster against r²SCAN+rVV10": {"on_each_member's_sign": {"agree": 2, "disagree": 0}, "on_each_pair's_order": {"agree": 1, "disagree": 0}, "mean_difference": 0.155, "mean_absolute_difference_as_percent_of_the_mean_size": 17.6, "mean_absolute_difference_in_changes_between_members_as_percent_of_their_mean_size": 18.3}, "RPBE against r²SCAN+rVV10": {"on_each_member's_sign": {"agree": 2, "disagree": 0}, "on_each_pair's_order": {"agree": 1, "disagree": 0}, "mean_difference": 0.43, "mean_absolute_difference_as_percent_of_the_mean_size": 48.9, "mean_absolute_difference_in_changes_between_members_as_percent_of_their_mean_size": 43.3}, "ωB97M-V on a cluster against r²SCAN+rVV10": {"on_each_member's_sign": {"agree": 2, "disagree": 0}, "on_each_pair's_order": {"agree": 1, "disagree": 0}, "mean_difference": 0.11, "mean_absolute_difference_as_percent_of_the_mean_size": 12.5, "mean_absolute_difference_in_changes_between_members_as_percent_of_their_mean_size": 13.3}}}, {"quantity": "the reaction energy, in eV", "methods_and_checks": ["Plane-wave PAW DFT on slabs in VASP 6.6.1, with no zero-point terms. A learned potential proposed the structures, r²SCAN+rVV10 converged them, and any other method is a single point on those. Where 17 saddles from the same search were set against experiments, mostly for small molecules on silicon and metals, r²SCAN+rVV10's energy from the gas was off by 0.38 eV on average (70% of their mean size), and too low in 16. Against seven measured activation energies of eliminations from silanes, halodisilanes and germanes in the gas, r²SCAN+rVV10 with zero-point terms was off by 0.18 eV on average (8%), and missed our mark on the changes between like reactions (0.28 eV off, or about 100% of their mean size). On those molecules ωB97M-V (7%) and CCSD(T) (5%) met our marks. The highest step of one atom's removal didn't predict the measured activation energies of eight whole etches of Si and SiO₂, and missed our mark. Three of those, all by halogens or their atoms, had a stage for which no path to a stable product was found, and the other five were off by 0.8 eV on average (about 80%). These checks, and any counts of repeated searches, are from calculations in our DFT code, another code. The quickest 26 of 28 steps that were searched afresh in both codes had the same sort of outcome, though in one a search found only a part of the path. Their r²SCAN+rVV10 barriers and other energies differed by a mean 0.018 eV (under 2%), and by at most 0.05 eV but for two reaction energies (0.13 and 0.28 eV), whose searches probably found different products. The other 2 weren't compared. RPBE has no dispersion term, so can put a state that dispersion binds, as it does a large adsorbed molecule, far too high. The methods' agreement is therefore also counted without it. A value “on a cluster” is a hybrid's on the slab, corrected to the named method on a cluster that is cut from it, and so isn't independent of that hybrid's. A relay comes back unchanged, so it can't change this energy. Any differences here only show which forms of the surface and the product each case's search found."], "members": [{"member": "H₂O", "note": "Its own record lists a doubt.", "r²SCAN+rVV10": -1.31, "CCSD(T) on a cluster": -1.28, "HSE06-D3(BJ)": -1.04, "rev-vdW-DF2": -1.11, "RPBE": -1.51, "ωB97M-V on a cluster": -1.28}, {"member": "none", "r²SCAN+rVV10": -1.31, "CCSD(T) on a cluster": -1.28, "HSE06-D3(BJ)": -1.04, "rev-vdW-DF2": -1.11, "RPBE": -1.51, "ωB97M-V on a cluster": -1.28}], "agreement": {"margin": 0.03, "all methods but CCSD(T) on a cluster and RPBE and ωB97M-V on a cluster": {"on_each_member's_sign": {"agree": 2, "disagree": 0}, "on_each_pair's_order": {"agree": 0, "disagree": 0, "too_close_to_tell": 1}}, "all methods": {"on_each_member's_sign": {"agree": 2, "disagree": 0}, "on_each_pair's_order": {"agree": 0, "disagree": 0, "too_close_to_tell": 1}}, "HSE06-D3(BJ) against r²SCAN+rVV10": {"on_each_member's_sign": {"agree": 2, "disagree": 0}, "on_each_pair's_order": {"agree": 0, "disagree": 0, "too_close_to_tell": 1}, "mean_difference": 0.27, "mean_absolute_difference_as_percent_of_the_mean_size": 20.6, "mean_absolute_difference_in_changes_between_members_as_percent_of_their_mean_size": null}, "rev-vdW-DF2 against r²SCAN+rVV10": {"on_each_member's_sign": {"agree": 2, "disagree": 0}, "on_each_pair's_order": {"agree": 0, "disagree": 0, "too_close_to_tell": 1}, "mean_difference": 0.2, "mean_absolute_difference_as_percent_of_the_mean_size": 15.3, "mean_absolute_difference_in_changes_between_members_as_percent_of_their_mean_size": null}, "CCSD(T) on a cluster against r²SCAN+rVV10": {"on_each_member's_sign": {"agree": 2, "disagree": 0}, "on_each_pair's_order": {"agree": 0, "disagree": 0, "too_close_to_tell": 1}, "mean_difference": 0.03, "mean_absolute_difference_as_percent_of_the_mean_size": 2.3, "mean_absolute_difference_in_changes_between_members_as_percent_of_their_mean_size": null}, "RPBE against r²SCAN+rVV10": {"on_each_member's_sign": {"agree": 2, "disagree": 0}, "on_each_pair's_order": {"agree": 0, "disagree": 0, "too_close_to_tell": 1}, "mean_difference": -0.2, "mean_absolute_difference_as_percent_of_the_mean_size": 15.3, "mean_absolute_difference_in_changes_between_members_as_percent_of_their_mean_size": null}, "ωB97M-V on a cluster against r²SCAN+rVV10": {"on_each_member's_sign": {"agree": 2, "disagree": 0}, "on_each_pair's_order": {"agree": 0, "disagree": 0, "too_close_to_tell": 1}, "mean_difference": 0.03, "mean_absolute_difference_as_percent_of_the_mean_size": 2.3, "mean_absolute_difference_in_changes_between_members_as_percent_of_their_mean_size": null}}}]}